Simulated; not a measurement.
{"formula": "AgZnPO4", "space_group": "P2_1", "property": "refractive index and optical absorption", "method": {"name": "r²SCAN by independent particles, moved to HSE06's gap, without excitons, local fields, phonons or spin–orbit coupling", "program": "dft", "known_error": "In our tests on 54 crystals with direct gaps over 1.2 eV, it missed the refractive index measured below the gap by 3% on average, while Abbe numbers were about a quarter too high, and absorption near the edge was often only half the measured."}, "notes": ["The onsets share the error of HSE06's gap. In our tests on 80 compounds of Cu or Ag, HSE06 missed the measured gap by 0.35 eV on average, and was usually too narrow.", "The remaining notes are on the crystal's structure and ground state.", "r²SCAN puts Cu's and Ag's filled d levels too high, so such a compound's gap is typically 0.8 to 1.5 eV too narrow, and can close."], "caution": "Some of these results are doubtful; see the notes after them.", "structure": {"cell": {"a": 5.009, "b": 8.322, "c": 8.889, "beta": 90.42}, "sites": [["Ag", "2a", 0.0392, 0, -0.0018], ["Ag", "2a", 0.459, 0.0055, 0.5073], ["Zn", "2a", 0.0555, 0.6927, 0.6689], ["Zn", "2a", 0.4785, 0.6879, 0.171], ["P", "2a", 0.0211, 0.3098, 0.6652], ["P", "2a", 0.4368, 0.2979, 0.1655], ["O", "2a", 0.1574, 0.7789, 0.474], ["O", "2a", 0.1641, 0.8195, 0.1967], ["O", "2a", 0.1734, 0.4703, 0.6519], ["O", "2a", 0.2301, 0.1745, 0.6821], ["O", "2a", 0.2565, 0.798, 0.8266], ["O", "2a", 0.3243, 0.2101, 0.3039], ["O", "2a", 0.3289, 0.4717, 0.163], ["O", "2a", 0.3403, 0.2139, 0.0199]], "relaxed_in": "r²SCAN", "starting_structure": "a calculated one from the Alexandria database"}, "values": {"refractive_index_at_long_wavelengths": 1.71, "electronic_permittivity": 2.93, "refractive_index_at_589_nm": 1.73, "refractive_index_at_589_nm_by_polarisation": {"along b": 1.72, "at 10° from c": 1.73, "at 11° from a": 1.74}, "birefringence_at_long_wavelengths": 0.017, "birefringence_at_589_nm": 0.017, "abbe_number": 52, "onset_of_direct_absorption_at_1_per_μm_eV": 4.5, "onset_above_band_gap_eV": 0.61, "onset_of_direct_absorption_at_10_per_μm_eV": 6.26, "direct_absorption_at_589_nm_per_μm": 0, "efficiency_of_an_ideal_solar_cell_0.5_μm_thick_by_direct_absorption_percent": 0.0}, "ground_state": {"method": "r²SCAN", "program": "dft", "energy_above_hull_meV_per_atom": 9, "magnetic_order": "none"}, "notes_on_the_results": {"notes": ["Every transition is moved up by 1.38 eV, which makes the least direct gap 3.94 eV, as in HSE06. The band gap in HSE06 is 3.89 eV, and without phonons nothing is absorbed between the two.", "The transition across r²SCAN's least direct gap, at Γ, is weak: its Kane energy 2|p|²/m is 0.01 eV, as a mean over polarisations. The first transition at that point whose mean Kane energy is 1 eV or more lies 1.90 eV higher.", "Direct absorption that is under 1 per μm, but can still matter in a thick piece, begins at the least direct gap of 3.94 eV.", "Some polarisation reaches 1 per μm at 4.39 eV, and at 4.66 eV all of them do, a spread of 0.27 eV. The first polarisation lies at 30° from a and the last at 40° from c, 79° apart.", "Spin–orbit coupling, which is left out, narrows the band gap by 0.06 eV, and may move the onsets by as much.", "The remaining notes are on the crystal's structure and ground state.", "The crystal lies 9 meV per atom above another structure of this formula, a measured one (COD 2228075) in space group P2_1/c."]}, "run_times": {"this_property": ["HSE06 single point with band energies (28 atoms, 45 k-points, bands at 8 k-points): 58 s on 16 vCPUs (AMD EPYC).", "r²SCAN single point with independent-particle optics (28 atoms, 54 k-points, 201 bands, k·p interpolation between the k-points): 47 s on 16 vCPUs (AMD EPYC).", "r²SCAN single point with independent-particle optics (28 atoms, 54 k-points, 1 k-point for the optics, 44 empty bands): 29 s on 16 vCPUs (AMD EPYC).", "Together these used 36 vCPU-minutes."]}}